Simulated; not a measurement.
{"title": "First ligand exchange, on α-cristobalite SiO₂(101) with 4.9 single silanols per nm²: Zr(NEtMe)₄ binds at O–H and loses NEtMe as HNEtMe", "sort": "first ligand exchange", "process": "Steps of this sort occur in a precursor's half-cycle of atomic layer deposition. These molecules and this surface are one of many combinations that were calculated for comparison, and need not be a working process.", "equation": "O–H* + Zr(NEtMe)₄ → O–Zr(NEtMe)₃* + HNEtMe", "notation": "A star marks what is bound to the surface. NEtMe is ethylmethylamido.", "surface": "α-cristobalite SiO₂(101) with 4.9 single silanols per nm²", "molecules": ["Zr(NEtMe)₄, tetrakis(ethylmethylamido)zirconium (TEMAZ)", "HNEtMe, ethylmethylamine"], "series": [{"series": "on several surfaces: Zr(NEtMe)₄ binds at X–H and loses NEtMe as HNEtMe", "what_changes": "the surface", "here": "α-cristobalite SiO₂(101) with 4.9 single silanols per nm²"}, {"series": "on α-cristobalite SiO₂(101) with 4.9 single silanols per nm²: M(NEtMe)₄ binds at O–H and loses NEtMe as HNEtMe", "what_changes": "the central atom M", "here": "Zr"}, {"series": "on α-cristobalite SiO₂(101) with 4.9 single silanols per nm²: ZrL₄ binds at O–H and loses L as HL", "what_changes": "the ligand L", "here": "NEtMe"}], "method": {"slab": "The slab was cut from the bulk crystal, with two sheets of tetrahedra. Its lowest layers are held at the bulk's places, and their cut bonds are capped with H. Its top was annealed with the learned potential PET-MAD-S 1.6, and r²SCAN+rVV10 then chose among several forms. The cell has r²SCAN+rVV10's own lattice constants. For this record DFT relaxed all but the 40 held atoms of the slab's 112 (Si₃₂H₁₆O₆₄), in a periodic cell of 12.86 by 12.86 Å at 99° (1.63 nm²) that is 30 Å high.", "dft": "Plane-wave PAW DFT in our DFT code, with a cutoff of 540 eV (around which the plane waves fade out), the Γ point alone, Gaussian smearing of 0.01 eV and a dipole correction. Each gas is one molecule in a box, at the same cutoff. Structures were converged on r²SCAN+rVV10's own forces, to 0.03 eV/Å unless a doubt says otherwise, by our optimiser, in which a learned potential only chooses the next point. Each energy is then a single point with a search for lower electronic states, magnetic ones included. The values in HSE06-D3(BJ), rev-vdW-DF2, RPBE and ωB97M-V are such single points on r²SCAN+rVV10's structures, and not those methods' own minima or saddles. RPBE has no dispersion term, so can put a state that dispersion binds, as it does a large adsorbed molecule, far too high.", "search": "Paths were searched with the potential PET-MAD (PET-MAD-S 1.6, learned from r²SCAN without spin), with D3(BJ) added. From 16 choices of reacting atoms it relaxed 303 poses with the bonds half made, tried to climb from 34 of them to saddles, and drove the bonds from 20 other starts, and found 46 paths, repeats included. The choices were of these sorts: at an OH bonded to one Si, with that group's own hydrogen; at an OH bonded to one Si, with the proton of a neighbour, an OH bonded to one Si; at an OH bonded to one Si, with that group's own hydrogen, from a start that also touches an OH bonded to one Si. A second learned potential made 192 further searches for saddles and relaxed 200 poses of the adsorbed gas. The path that is given began as the second potential's proposal. One of the lowest paths was then tried in DFT. A lower path, or another reaction altogether, may exist. Any barrier between the gas and the path's start wasn't searched for in DFT."}, "known_errors": ["This sort of step missed our check against measurements. Against 4 measured apparent activation energies, of silanes with silica's OH and of water with Al–CH₃, with zero-point terms added, r²SCAN+rVV10 was off by 0.27 eV on average (31% of their mean size), and too low in 2. On the same structures the error was 0.26 eV (30%) in HSE06-D3(BJ), 0.28 eV (33%) in rev-vdW-DF2, 0.48 eV (56%) in RPBE. Of 5 differences over 0.3 eV between those cases, r²SCAN+rVV10 had the right sign in 3, and was off by 0.45 eV (55%) on average. One reference was measured in supercritical CO₂, and one is our slope through two measured rates. No barrier of a metal precursor, or on a nitride, was checked. As a rough test of energies, one molecule's ligand exchanges in r²SCAN+rVV10 released this share of a whole cycle's measured heat, which includes the film's condensation: 72% for Al₂O₃.", "In 97 random steps of this kind, searched with one potential, a second search with twice the tries found a path more than 0.1 eV lower, or one with no barrier, in 16, where barriers averaged 0.9 eV. Three slower ones hadn't ended, and neither search can find a mechanism that wasn't among its routes.", "On our structures, mostly of non-metals, VASP's single points repeated 133 of r²SCAN+rVV10's barriers to 0.008 eV on average (1% of their mean size), and 159 reaction energies to 0.012 eV (1%). A finer k-mesh moved such values by under 0.01 eV on average (under 1%), and by 0.17 eV at most.", "Energies are electronic ones, extrapolated to no smearing, with no zero-point, thermal or entropy terms and no spin–orbit coupling. They hold for this slab and coverage, and the slab's size wasn't varied for this case."], "reacting_bonds": {"site_and_mechanism": "at an OH bonded to one Si, with that group's own hydrogen", "bonds_to_form": ["H109–N128", "Zr113–O105"], "bonds_to_break": ["O105–H109"], "bonds_free_to_break_or_stay": ["Zr113–N128"]}, "outcome": "No barrier was found along this path. DFT followed it downhill to the reacted state. It starts 0.53 eV below the reactants apart, with the gas's nearest atom 2.0 Å from one of the surface's. The path's largest rise is from the path's end to the products apart.", "values": [{"quantity": "barrier from the path's start to its end", "definition": "No saddle was found, in r²SCAN+rVV10. The other methods didn't test that.", "eV": {"r²SCAN+rVV10": 0.0}}, {"quantity": "largest rise, with further reactions", "definition": "Each method's own largest rise from one state to a later one, between the reactants and the products, among the states that it calculated. In r²SCAN+rVV10 it's from the path's end to the products apart. It isn't that of the equation as written, since other bonds have changed too (in the surface after the step, H102–N140 formed; in the path's end, H102–N140 formed).", "eV": {"r²SCAN+rVV10": 0.31, "HSE06-D3(BJ)": 0.26, "rev-vdW-DF2": 0.31, "RPBE": 0.0, "ωB97M-V": 0.3}, "agreement": "The slab's 4 methods with dispersion span 0.05 eV, or 16% of r²SCAN+rVV10's value."}, {"quantity": "reaction energy, with further reactions", "definition": "The energy of the products apart less that of the reactants apart. It's negative where the step releases energy. The surface after was relaxed from this path's end, and may not be in its lowest form. It isn't that of the equation as written, since other bonds have changed too (in the surface after the step, H102–N140 formed).", "eV": {"r²SCAN+rVV10": -2.84, "HSE06-D3(BJ)": -2.91, "rev-vdW-DF2": -2.64, "RPBE": -1.62, "ωB97M-V": -2.97}, "agreement": "The slab's 4 methods with dispersion agree on the sign, and span 0.33 eV, or 12% of r²SCAN+rVV10's value. RPBE, without dispersion, has the same sign as r²SCAN+rVV10."}, {"quantity": "reaction energy to the lowest product found", "definition": "The same equation's energy, to the lowest product of a separate search over sites and conformers, which a learned potential proposed and DFT relaxed. No path to that product was calculated. This case's series take this value. Its route or site, before it relaxed: at an OH bonded to one Si, with that group's own hydrogen. In it O98 is bonded to Si74 and Zr113; Zr113 is bonded to O98, N140, N152, N128 and O105.", "eV": {"r²SCAN+rVV10": -2.07, "HSE06-D3(BJ)": -2.11, "rev-vdW-DF2": -1.87, "RPBE": -0.71, "ωB97M-V": -2.12}, "agreement": "The slab's 4 methods with dispersion agree on the sign, and span 0.25 eV, or 12% of r²SCAN+rVV10's value. RPBE, without dispersion, has the same sign as r²SCAN+rVV10."}, {"quantity": "reaction energy before anything leaves, with further reactions", "definition": "The energy of the path's end less that of the reactants apart. It isn't that of the equation as written, since other bonds have changed too (in the path's end, H102–N140 formed).", "eV": {"r²SCAN+rVV10": -3.15, "HSE06-D3(BJ)": -3.18, "rev-vdW-DF2": -2.94, "RPBE": -0.89, "ωB97M-V": -3.27}, "agreement": "The slab's 4 methods with dispersion agree on the sign, and span 0.33 eV, or 10% of r²SCAN+rVV10's value. RPBE, without dispersion, has the same sign as r²SCAN+rVV10."}, {"quantity": "desorption energy of what leaves, with further reactions", "definition": "The energy of the products apart less that of the path's end. It includes the surface's relaxation afterwards, and no barrier to it was searched for. It isn't that of the equation as written, since other bonds have changed too (in the surface after the step, H102–N140 formed; in the path's end, H102–N140 formed).", "eV": {"r²SCAN+rVV10": 0.31, "HSE06-D3(BJ)": 0.26, "rev-vdW-DF2": 0.31, "RPBE": -0.73, "ωB97M-V": 0.3}, "agreement": "The slab's 4 methods with dispersion agree on the sign, and span 0.05 eV, or 16% of r²SCAN+rVV10's value. RPBE, without dispersion, has the opposite sign to r²SCAN+rVV10."}], "states": {"about": "All of these are r²SCAN+rVV10's, unless a key names another method. An atom's number is its place in the cell, and a bonded neighbour is any atom within about 1.3 times the sum of the covalent radii, which at a saddle can be a mere contact. Energies count from the surface before the step, with any arriving gas far away. Stiff vibrations are the harmonic ones above 1300 cm⁻¹, of the atoms around the reacting bonds alone. A slab's gap and edges are those of the whole thin slab at its k-points, surface states and underside included, so they aren't the material's own. Where a molecule has no bound empty level, its LUMO is a state of its box. The dipole is the whole cell's, and is positive where its positive end is on top.", "in_order": [{"state": "the surface before the step", "is": "a minimum", "lengths_Å": {"O105–H109": 0.96}, "stiff_vibrations_per_cm": [3733, 3803], "bonded_neighbours_Å": {"O105": "H109 0.96, Si81 1.63", "H109": "O105 0.96"}, "bader_charges_e": {"O105": -1.45, "H109": 0.62}, "gap_eV": {"r²SCAN+rVV10": 6.72, "HSE06-D3(BJ)": 7.77}, "band_edges_from_the_vacuum_eV": {"r²SCAN+rVV10": {"highest_filled": -8.31, "lowest_empty": -1.59}, "HSE06-D3(BJ)": {"highest_filled": -9.17, "lowest_empty": -1.4}}, "dipole_e_Å": -0.08}, {"state": "the arriving gas", "is": "a molecule of ZrC₁₂H₃₂N₄", "lengths_Å": {"Zr113–N128": 2.05}, "bonded_neighbours_Å": {"Zr113": "N128 2.05, N116 2.06, N152 2.07, N140 2.08", "N128": "C127 1.45, C129 1.45, Zr113 2.05"}, "bader_charges_e": {"Zr113": 2.36, "N128": -1.26}, "homo_lumo_gap_eV": {"r²SCAN+rVV10": 3.95, "HSE06-D3(BJ)": 4.72}}, {"state": "the path's start", "is": "no minimum, but the point from which DFT's free relaxation began, as the potential's search placed it", "energy_eV": -0.53, "lengths_Å": {"H109–N128": 2.87, "Zr113–O105": 4.31, "O105–H109": 0.96, "Zr113–N128": 2.07}}, {"state": "the path's end", "is": "a minimum", "energy_eV": -3.15, "lengths_Å": {"H109–N128": 1.02, "Zr113–O105": 1.99, "O105–H109": 2.6, "Zr113–N128": 2.44}, "bonded_neighbours_Å": {"O105": "Si81 1.60, Zr113 1.99", "H109": "N128 1.02", "Zr113": "O105 1.99, N152 2.03, N116 2.03, N140 2.34, N128 2.44, C115 2.84, C151 2.87", "N128": "H109 1.02, C129 1.47, C127 1.49, Zr113 2.44"}, "bader_charges_e": {"O105": -1.51, "H109": 0.39, "Zr113": 2.46, "N128": -1.11}, "gap_eV": {"r²SCAN+rVV10": 4.24, "HSE06-D3(BJ)": 5.1}, "dipole_e_Å": 1.2, "other_bonds_since_the_reactants": "H102–N140 formed, and O98–H102 parted"}, {"state": "the surface after the step", "is": "a minimum", "lengths_Å": {"Zr113–O105": 1.98}, "stiff_vibrations_per_cm": [1397, 3454], "bonded_neighbours_Å": {"O105": "Si81 1.61, Zr113 1.98", "Zr113": "O105 1.98, O98 2.10, N152 2.08, N116 2.09, N140 2.42"}, "bader_charges_e": {"O105": -1.5, "Zr113": 2.54}, "gap_eV": {"r²SCAN+rVV10": 3.7, "HSE06-D3(BJ)": 4.48}, "band_edges_from_the_vacuum_eV": {"r²SCAN+rVV10": {"highest_filled": -4.66, "lowest_empty": -0.95}, "HSE06-D3(BJ)": {"highest_filled": -5.27, "lowest_empty": -0.79}}, "dipole_e_Å": 0.67, "other_bonds_since_the_reactants": "O98–Zr113 and H102–N140 formed, and O98–H102 parted"}, {"state": "the leaving gas", "is": "a molecule of C₃H₉N", "lengths_Å": {"H109–N128": 1.01}, "bonded_neighbours_Å": {"H109": "N128 1.01", "N128": "H109 1.01, C129 1.45, C127 1.45"}, "bader_charges_e": {"H109": 0.33, "N128": -1.03}, "homo_lumo_gap_eV": {"r²SCAN+rVV10": 5.14, "HSE06-D3(BJ)": 5.59}}]}, "structures": {"about": "Positions in Å of the reacting groups and the atoms that hold them, with the vacuum along +z. The slab is periodic in its plane, so two bonded atoms may be printed a cell apart. The minima and saddles are r²SCAN+rVV10's.", "the path's start": "Si81 5.02 12.32 12.78; H102 2.34 11.22 14.25; O105 4.64 11.70 14.24; H109 5.27 11.18 14.75; Zr113 4.11 11.77 18.52; C114 5.81 12.69 22.19; C115 5.49 11.47 21.32; N116 4.25 11.59 20.57; C117 3.07 11.55 21.42; H118 5.86 13.59 21.59; H119 5.06 12.83 22.97; H120 6.78 12.55 22.70; H121 5.47 10.57 21.96; H122 6.31 11.32 20.61; H123 2.17 11.51 20.80; H124 3.07 10.66 22.06; H125 2.98 12.43 22.07; C126 6.86 8.76 17.47; C127 6.01 9.83 16.79; N128 5.79 11.02 17.57; C129 6.98 11.83 17.78; H130 6.41 8.48 18.43; H131 7.87 9.11 17.66; H132 6.93 7.86 16.85; H133 6.51 10.08 15.83; H134 5.04 9.40 16.53; H135 7.77 11.31 18.34; H136 6.73 12.73 18.34; H137 7.42 12.16 16.82; C138 0.78 12.49 17.34; C139 1.06 11.01 17.53; N140 2.41 10.76 17.96; C141 2.65 9.35 18.25; H142 1.46 12.92 16.60; H143 0.92 13.03 18.27; H144 -0.25 12.64 17.00; H145 0.35 10.60 18.27; H146 0.85 10.47 16.59; H147 3.66 9.19 18.64; H148 2.55 8.72 17.36; H149 1.95 8.97 19.01; C150 5.30 15.42 16.89; C151 4.22 14.34 16.83; N152 3.86 13.77 18.12; C153 3.23 14.72 19.02; H154 5.58 15.75 15.89; H155 6.19 15.05 17.40; H156 4.95 16.30 17.44; H157 4.58 13.53 16.18; H158 3.33 14.76 16.34; H159 2.38 15.22 18.54; H160 3.92 15.51 19.36; H161 2.87 14.21 19.91", "the path's end": "Si81 4.99 12.32 12.76; H102 2.18 11.38 15.06; O105 4.86 11.66 14.21; H109 6.73 13.30 14.95; Zr113 4.76 11.87 16.19; C114 4.84 10.68 19.90; C115 5.74 11.02 18.72; N116 5.37 10.40 17.46; C117 5.63 8.98 17.39; H118 3.81 10.98 19.69; H119 4.84 9.61 20.10; H120 5.17 11.20 20.80; H121 6.79 10.77 18.96; H122 5.74 12.12 18.58; H123 5.43 8.60 16.39; H124 6.67 8.75 17.64; H125 5.00 8.41 18.09; C126 8.67 10.98 16.36; C127 8.01 11.79 15.27; N128 6.99 12.76 15.78; C129 7.58 13.71 16.74; H130 7.93 10.45 16.96; H131 9.29 11.59 17.02; H132 9.32 10.23 15.90; H133 8.77 12.34 14.70; H134 7.49 11.14 14.56; H135 7.78 13.20 17.68; H136 6.87 14.51 16.92; H137 8.52 14.12 16.36; C138 1.06 12.51 17.16; C139 1.56 11.09 16.98; N140 2.61 10.98 15.94; C141 2.79 9.54 15.62; H142 0.72 12.92 16.21; H143 1.84 13.16 17.56; H144 0.22 12.52 17.86; H145 1.96 10.69 17.92; H146 0.72 10.45 16.69; H147 3.59 9.42 14.89; H148 1.88 9.13 15.19; H149 3.04 8.99 16.52; C150 4.61 15.71 15.56; C151 3.72 14.52 15.90; N152 4.22 13.66 16.97; C153 4.21 14.31 18.27; H154 4.12 16.34 14.81; H155 5.57 15.39 15.14; H156 4.82 16.33 16.43; H157 3.56 13.92 14.99; H158 2.71 14.88 16.16; H159 3.24 14.80 18.44; H160 4.98 15.08 18.37; H161 4.36 13.58 19.07"}, "notes_on_the_results": {"doubts": ["By the path's end, H102–N140 formed, and O98–H102 parted too. The equation doesn't show that, and the energies include it."]}, "run_times": ["search for the step's paths with the learned potential PET-MAD and D3(BJ) (161 atoms): 6,656 s on 16 vCPUs (AMD EPYC).", "first guesses at the step's saddles with the learned potential PET-MAD and D3(BJ) (161 atoms): 619 s on 16 vCPUs (AMD EPYC).", "searches for saddles and their ends with a learned potential, and not DFT, 3 runs (161 atoms): 42 to 366 s each on one shared H100.", "turning groups about their bonds, with no energies: 3 s on 4 vCPUs (AMD EPYC).", "relaxations with a learned potential, and not DFT, 2 runs (148 to 161 atoms): 42 to 78 s each on one shared H100.", "checks of the proposed structures with the learned potential PET-MAD and D3(BJ), 2 runs (161 atoms): 82 to 441 s each on 8 vCPUs (AMD EPYC, Intel Xeon).", "r²SCAN+rVV10 relaxation in our DFT code, with the learned potential PET-MAD choosing the steps, 10 runs (112 to 161 atoms): 39 to 263 s each on 16 vCPUs (AMD EPYC).", "r²SCAN+rVV10 single point in our DFT code, with a search for lower electronic states, 12 runs (112 to 161 atoms): 45 to 164 s each on 16 vCPUs (AMD EPYC, Intel Xeon).", "r²SCAN+rVV10 relaxation of a molecule in our DFT code, with the learned potential PET-MAD choosing the steps (49 atoms): 73 s on 16 vCPUs (AMD EPYC).", "r²SCAN+rVV10 single point of a molecule in our DFT code, with a search for lower electronic states (49 atoms): 75 s on 16 vCPUs (AMD EPYC).", "r²SCAN+rVV10 search for saddles and their ends in our DFT code, with the learned potential PET-MAD choosing the steps (161 atoms): 424 s on 16 vCPUs (AMD EPYC).", "search for the lowest product with the learned potential PET-MAD and D3(BJ) (161 atoms): 761 s on 16 vCPUs (AMD EPYC).", "r²SCAN+rVV10 relaxation of a molecule in our DFT code, with the learned potential PET-MAD choosing the steps, 2 runs (13 atoms): 30 to 31 s each on 8 vCPUs (AMD EPYC).", "r²SCAN+rVV10 single point of a molecule in our DFT code, with a search for lower electronic states, 2 runs (13 atoms): 27 to 30 s each on 8 vCPUs (AMD EPYC).", "rev-vdW-DF2 single point in our DFT code, with a search for lower electronic states, 2 runs (112 to 148 atoms): 35 to 75 s each on 16 vCPUs (AMD EPYC).", "RPBE single point in our DFT code, with a search for lower electronic states, 2 runs (112 to 148 atoms): 21 to 54 s each on 16 vCPUs (AMD EPYC, Intel Xeon).", "HSE06-D3(BJ) single point in our DFT code, with a search for lower electronic states, 2 runs (112 to 148 atoms): 15 to 17 s each on one H200.", "ωB97M-V single point in our DFT code, with a search for lower electronic states, 2 runs (112 to 148 atoms): 28 to 32 s each on one H200.", "rev-vdW-DF2 single point of a molecule in our DFT code, with a search for lower electronic states (49 atoms): 63 s on 16 vCPUs (Intel Xeon).", "RPBE single point of a molecule in our DFT code, with a search for lower electronic states (49 atoms): 28 s on 16 vCPUs (AMD EPYC).", "HSE06-D3(BJ) single point of a molecule in our DFT code, with a search for lower electronic states (49 atoms): 13 s on one H200.", "ωB97M-V single point of a molecule in our DFT code, with a search for lower electronic states (49 atoms): 23 s on one H200.", "rev-vdW-DF2 single point of a molecule in our DFT code, with a search for lower electronic states (13 atoms): 25 s on 8 vCPUs (AMD EPYC).", "RPBE single point of a molecule in our DFT code, with a search for lower electronic states (13 atoms): 15 s on 8 vCPUs (AMD EPYC).", "HSE06-D3(BJ) single point of a molecule in our DFT code, with a search for lower electronic states (13 atoms): 23 s on 8 vCPUs (AMD EPYC).", "ωB97M-V single point of a molecule in our DFT code, with a search for lower electronic states (13 atoms): 72 s on 8 vCPUs (AMD EPYC).", "rev-vdW-DF2 single points on 2 structures in our DFT code, with a search for lower electronic states (161 atoms): 110 s on 16 vCPUs (AMD EPYC).", "RPBE single points on 2 structures in our DFT code, with a search for lower electronic states (161 atoms): 88 s on 16 vCPUs (AMD EPYC).", "HSE06-D3(BJ) single points on 2 structures in our DFT code, with a search for lower electronic states (161 atoms): 26 s on one H200.", "ωB97M-V single points on 2 structures in our DFT code, with a search for lower electronic states (161 atoms): 55 s on one H200.", "r²SCAN+rVV10 force constants by finite differences in our DFT code, 4 runs (49 to 161 atoms): 254 to 2,223 s each on 16 vCPUs (AMD EPYC, Intel Xeon).", "r²SCAN+rVV10 force constants by finite differences in our DFT code (13 atoms): 223 s on 8 vCPUs (AMD EPYC)."]}